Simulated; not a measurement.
{"formula": "Mg2TeS", "space_group": "P3m1", "property": "point defect", "of": {"defect": "S vacancy"}, "method": {"name": "DD-RSH-CAM supercell at one k-point, with the atoms held where r²SCAN+rVV10 left them after a search in PBEsol, and corrected for its size", "program": "VASP 6.6.1, with our DFT code for the band gap and the permittivities, and pydefect 0.10.1 for the correction", "known_error": "Seven anion vacancies' levels were 0.2 eV from measured ones on average."}, "notes": ["Charges from +2 to −2 were calculated, in a supercell of 48 atoms whose images lie 11.0 Å apart. There, at one mean-value k-point, away from Γ, VASP relaxed 14 defect structures with PBEsol, and then, with r²SCAN+rVV10, the best at each charge that the defect held. A relaxation stops, often at its first step in the second functional, once it is predicted to gain under 4 meV more in the first or 8 meV in the second, and that gain is counted. One that runs out of steps may have up to 50 meV left. The size correction (after Kumagai and Oba) uses a static permittivity of 7.0 to 7.7 by axis.", "Only the nearest neighbours are listed, so longer bonds may be left out.", "The remaining notes are on the crystal's structure and ground state.", "The gap in r²SCAN+rVV10 is typically 20 to 30% too narrow, by our tests.", "With spin–orbit coupling a gap in r²SCAN+rVV10 is usually too narrow, so it needn't be nearer the real one than the gap without."], "caution": "Some of these results are doubtful; see the notes after them.", "structure": {"cell": {"a": 4.275, "c": 6.96}, "sites": [["Mg", "1a", 0, 0, 0], ["Mg", "1b", "1/3", "2/3", 0.4371], ["Te", "1a", 0, 0, 0.5984], ["S", "1b", "1/3", "2/3", 0.0867]], "relaxed_in": "r²SCAN+rVV10", "starting_structure": "a calculated one from the Open Quantum Materials Database"}, "values": {"host_band_gap_eV": 3.09, "stable_charges": [2, 0, -1], "further_charges_may_be_stable": true, "transition_levels": [{"charges": "+2/0", "above_valence_band_eV": 1.68, "below_conduction_band_eV": 1.41}, {"charges": "0/-1", "above_valence_band_eV": 3.0, "below_conduction_band_eV": 0.09}]}, "ground_state": {"method": "r²SCAN+rVV10", "program": "our DFT code", "energy_above_hull_meV_per_atom": 91, "magnetic_order": "none"}, "notes_on_the_results": {"notes": ["VASP then ran DD-RSH-CAM on five of the defect's structures and on the perfect cell, with the atoms held. Those are the states that were stable in r²SCAN or might become so, and the hybrid hasn't tested any other charge. The valence-band top is the perfect cell's highest level, moved by r²SCAN's step from its k-point to the true top, and the gap of 3.1 eV is DD-RSH-CAM's by our DFT code. These values leave out spin–orbit coupling, which narrows the ground state's gap by 0.27 eV. DD-RSH-CAM's share of exact exchange falls from 100% at short range to 22% at long range, which is the inverse of the crystal's electronic permittivity, and is half way between at 0.4 Å.", "As the Fermi level rises through the gap, the defect's charge goes from +2 to 0, then −1. (+2/0) lies 1.68 eV above the valence-band top and 1.41 eV below the conduction-band bottom. It takes more than one electron at once (negative U), and there the charge +1 lies 0.18 eV higher. (0/−1) lies 3.00 eV above the valence-band top and 0.09 eV below the conduction-band bottom.", "Counting from the valence-band top, the study from r²SCAN+rVV10's energies, in HSE06's gap of 2.4 eV, has (+2/0) at 1.11 eV. That puts (+2/0) 1.28 eV below HSE06's conduction-band bottom.", "At a charge of +2, one Mg atom nearby moves 1.7 Å away from the site, and then has 3 Te at 2.65 Å and 1 S at 2.73 Å, while 3 other Mg atoms move 0.8 Å away from the site. At a charge of 0, its 4 nearest Mg (at first 2.44 to 2.54 Å away) move by up to 0.1 Å outwards and 0.6 Å inwards. At a charge of −1, with one unpaired electron and 43% of the atoms' spin on two Mg, its 4 nearest Mg (at first 2.44 to 2.54 Å away) move by up to 0.7 Å inwards.", "The study in r²SCAN has these doubts, which the hybrid hasn't tested. With the Fermi level at the conduction-band bottom, Te on S's site and a distant vacancy of Te together cost 0.7 eV less, so there this vacancy may turn into such a pair.", "The level (0/−1) lies so near the conduction-band bottom that the charge −1 may not be stable.", "The remaining notes are on the crystal's structure and ground state.", "Another structure of this formula, one from Alexandria in space group I-42d, lies 35 meV per atom below the crystal."]}, "run_times": {"this_property": ["Our DFT code, r²SCAN DFPT permittivity and Born charges with their ground state (4 atoms, 196 k-points, further k-points of its own for the field's response): 29 s on 4 vCPUs (Intel Xeon).", "Our DFT code, RPA@r²SCAN dielectric matrix at one q-point with its ground state (4 atoms, 9 k-points, 989 empty bands, 150 eV screening cutoff): 12 s on 16 vCPUs (Intel Xeon).", "Our DFT code, DD-RSH-CAM single point (4 atoms, 108 k-points): 17 s on 16 vCPUs (Intel Xeon).", "Our DFT code, r²SCAN single point, 2 runs (4 atoms): 9 s (108 k-points) and 10 s (450 k-points) on 4 vCPUs (AMD EPYC).", "Our DFT code, r²SCAN single point with band energies, 2 runs (4 atoms, 108 k-points): 6 s (bands at 3 k-points) and 11 s (bands at 69 k-points) on 4 vCPUs (AMD EPYC).", "Our DFT code, HSE06 single point (4 atoms, 108 k-points): 23 s on 16 vCPUs (Intel Xeon).", "Our DFT code, r²SCAN single point with band energies (4 atoms, 240 k-points, bands at 4 k-points): 4 s on 4 vCPUs (Intel Xeon).", "Our DFT code, r²SCAN DFPT Γ-point phonons, permittivity and Born charges with their ground state (4 atoms, 196 k-points, further k-points of its own for the field's response): 49 s on 4 vCPUs (Intel Xeon).", "pydefect, finite-size charge corrections, 18 runs: 2 to 3 s each on 4 vCPUs, summing to 43 s.", "Its runs, timed or not, include those on the perfect crystal, and the semilocal search for the defect's structures."]}}